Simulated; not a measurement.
{"formula": "Li3Pd2Sn", "space_group": "Fddd", "property": "optical response and colour of a metal", "method": {"name": "r²SCAN", "program": "dft", "known_error": "In our tests on 21 metals, its reflectance near 633 nm missed the measured one by 4 percentage points in the median, but by 19 to 28 in copper, TiN and AuAl₂, and in an earlier test by 38 in VN."}, "notes": ["The spectrum is that of independent particles, without local fields or spin–orbit coupling. The free electrons' damping isn't calculated, but taken as 0.1 eV. The transitions between bands are smeared by 0.1 eV, and their lifetimes, which would smooth peaks and dips, are left out.", "A reflectance is a flat surface's at normal incidence, and the colour is that of its mirror reflection in daylight. They and ε are means over polarisations. The film is free-standing and has that mean ε, and the sunlight is AM1.5G. The sphere is far smaller than the wavelength, and a value for a range is a mean over photon energy.", "The lowest plasmon is taken as the first energy at which ε₁ rises through zero with an ε₂ under 2, or under 5 if that zero is sharp. The strongest peak of energy loss can lie far higher. Over 8 eV ε₁ often grazes zero, so the plasmon can be many eV wide, and another zero could have counted. Its energy hasn't been tested against measurement.", "The remaining notes are on the crystal's structure and ground state.", "The crystal's relaxation began in space group C2/c with 12 atoms in the primitive cell, and ended within 0.03 Å of the higher symmetry of space group Fddd."], "values": {"unscreened_plasma_energy_of_free_electrons_eV": 4.84, "least_unscreened_plasma_energy_over_polarisations_eV": 3.98, "polarisation_of_plasmon_and_onset": "along c", "lowest_plasmon_eV": 9.52, "interband_onset_eV": null, "reflectance_percent": {"450 nm": 45, "550 nm": 58, "633 nm": 63, "650 nm": 62}, "permittivity_at_633_nm": {"ε1": -7.7, "ε2": 14}, "interband_ε2": {"0.5 eV": 48, "0.75 eV": 34, "1 eV": 29, "1.25 eV": 20, "1.5 eV": 13, "2 eV": 13, "3 eV": 7.5, "5 eV": 5.4}, "plasmonic_quality_−ε1/ε2_at_633_nm": 0.55, "colour_CIELAB": {"L*": 81, "a*": 1, "b*": 13, "C*": 13}, "sunlight_absorbed_by_an_opaque_piece_percent": 39, "daylight_through_a_10_nm_film_percent": 40, "width_of_hyperbolic_range_eV": 0.0, "absorption_of_a_small_sphere_in_water_um2_per_um3": {"400 to 700 nm": 28, "700 to 1350 nm": 6.9}, "mean_interband_ε2_from_800_to_2500_nm": 27}, "structure": {"origin_choice": 2, "cell": {"a": 5.619, "b": 7.74, "c": 16.845}, "sites": [["Li", "8a", 0.125, 0.125, 0.125], ["Li", "16g", 0.125, 0.125, 0.2914], ["Pd", "16g", 0.125, 0.125, 0.4548], ["Sn", "8b", 0.125, 0.125, 0.625]], "relaxed_in": "r²SCAN", "starting_structure": "a calculated one from the Alexandria database"}, "ground_state": {"method": "r²SCAN", "program": "dft", "energy_above_hull_meV_per_atom": 3, "magnetic_order": "none"}, "notes_on_the_results": {"notes": ["The free electrons' plasma energy is 4.84 eV (4.0 along a, 4.7 along b and 5.7 along c). The plasmon is given for light polarised along c, where the crystal conducts best. With the transitions between bands, the lowest plasmon lies at 9.52 eV, where that polarisation's ε₁ rises through zero and ε₂, with the free electrons' part, is 1.6.", "For light polarised along c, the ε₂ of the transitions between bands is already over 1 at 0.3 eV, the lowest energy that is looked at, so no onset is given. A clear window, in which it stays under 1 just above the plasmon, is looked for only where the plasmon lies under 5 eV.", "At 633 nm, by axis, ε is −2.4 + 13i along a, −6.2 + 20i along b and −15 + 9.4i along c. Depending on the polarisation, it reflects 50% along a, 60% along b and 77% along c, a contrast of 27 points.", "The absorption of a small sphere of it in water has no strong, clear peak between 0.5 and 5 eV, but rises to 85 μm² per μm³ by 5 eV. The sphere's plasmon needs ε₁ near −3.5 and a small ε₂.", "From 2.66 eV to 4.35 eV, ε₁ is negative for one polarisation and positive for another, and that is the widest of several such stretches. But to count as hyperbolic it has to be larger in size than ε₂ in both, and no such range is 0.05 eV wide. Within that stretch it comes nearest at 4.08 eV, where ε is 1.9 + 7.6i along a, 0.25 + 7.2i along b and −1.4 + 5.9i along c."]}, "run_times": {"this_property": ["r²SCAN single point with independent-particle optics (12 atoms, 324 k-points, 138 bands, k·p interpolation between the k-points): 1.7 min on 16 vCPUs (Intel Xeon)."]}}